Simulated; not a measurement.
{"formula": "Tl3V5O14", "space_group": "P31m", "property": "spin–orbit splittings at the band edges", "method": {"name": "r²SCAN with spin–orbit coupling", "program": "dft", "known_error": "In our tests on 11 semiconductors with no atom heavier than tellurium, r²SCAN's split-off energies were typically 5% under the measured ones (in Carrier and Wei, arXiv:cond-mat/0403409), while its gaps are usually too narrow, and its spin splittings have had only one test against measurement (Sakano et al., arXiv:1205.3005)."}, "notes": ["The bands, and so the gap, were made self-consistent with spin–orbit coupling, with no atom moved.", "The remaining notes are on the crystal's structure and ground state.", "In our tests on thirteen oxides of pentavalent V, the gap in r²SCAN was from 13% narrower than the measured one to 30% wider, and more often wider."], "structure": {"cell": {"a": 8.685, "c": 5.183}, "sites": [["Tl", "3c", 0.3889, 0, 0], ["V", "2b", "1/3", "2/3", 0.4713], ["V", "3c", 0.7719, 0, 0.4792], ["O", "2b", "1/3", "2/3", 0.7857], ["O", "3c", 0.1676, 0, 0.409], ["O", "3c", 0.7539, 0, 0.7856], ["O", "6d", 0.1688, 0.7072, 0.3558]], "relaxed_in": "r²SCAN", "starting_structure": "a measured one from the Crystallography Open Database"}, "values": {"r²SCAN_gap_without_the_coupling_eV": 2.09, "r²SCAN_gap_with_the_coupling_eV": 2.07, "valence_top_at": "Γ", "conduction_bottom_at": "A", "valence_spin_splitting_meV": 0, "conduction_spin_splitting_meV": 0, "conduction_spin_splitting_coefficient_α_eV_Å": "under 0.05"}, "ground_state": {"method": "r²SCAN", "program": "dft", "energy_above_hull_meV_per_atom": 0, "magnetic_order": "none"}, "notes_on_the_results": {"notes": ["Without the coupling, neither edge is a threefold level that lies clear of the other bands, so no split-off energy is given.", "Spins at the valence edge: the band's two branches lie within 1 meV of each other. At Γ the level is fourfold, or nearly, so no one linear coefficient describes it.", "Spins at the conduction edge: the band's two branches lie within 1 meV of each other. Near A they have no splitting that is linear in k, or one with a coefficient under 0.05 eV Å. The fit gives about 0.015, which is too small to be resolved here."]}, "run_times": {"this_property": ["r²SCAN+SOC single point with band energies (22 atoms, 45 k-points, with a search for the band edges over many further k-points): 67 s on 16 vCPUs (AMD EPYC)."]}}